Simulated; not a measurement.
{"formula": "Mg2GaPN4", "space_group": "Pmn2_1", "property": "elastic stiffness", "method": {"name": "r²SCAN, from the stresses under strains of about 1% with the atoms relaxed, at 0 K", "program": "dft", "known_error": "In our tests of r²SCAN on semiconductors and insulators without moments, the bulk modulus was typically 6% from the measured one (167 crystals), and the shear modulus 4%, mostly too high (57)."}, "notes": ["The constants are the independent ones, in Voigt's notation, with x along a and y in the plane of a and b.", "The first three moduli are a polycrystal's, as Hill's means of Reuss's and Voigt's bounds, and they give the sound speeds and the Debye temperature. The hydrostatic bulk modulus is a single crystal's, in the limit of zero pressure. The minimum conductivity is Cahill's estimate of what vibrations alone would carry in the same solid fully disordered, at high temperature, and isn't the crystal's.", "An elastically stable crystal can still have unstable vibrations.", "The remaining notes are on the crystal's structure and ground state.", "The gap in r²SCAN is typically 20 to 30% too narrow, by our tests."], "structure": {"cell": {"a": 6.144, "b": 5.633, "c": 5.075}, "sites": [["Mg", "4b", 0.2479, 0.171, 0], ["Ga", "2a", 0, 0.3542, 0.4933], ["P", "2a", 0, 0.6644, 0.9904], ["N", "2a", 0, 0.3924, 0.1112], ["N", "2a", 0, 0.6553, 0.667], ["N", "4b", 0.2226, 0.8126, 0.089]], "relaxed_in": "r²SCAN", "starting_structure": "a calculated one from the Alexandria database"}, "values": {"bulk_modulus_GPa": 171, "shear_modulus_GPa": 90.4, "young_modulus_GPa": 231, "poisson_ratio": 0.27, "elastically_stable": true, "elastic_constants_GPa": {"C11": 333, "C12": 95.2, "C13": 79.4, "C22": 318, "C23": 107, "C33": 321, "C44": 103, "C55": 82.3, "C66": 55.0}, "density_g_per_cm3": 3.88, "hydrostatic_bulk_modulus_GPa": 171, "bulk_modulus_bounds_GPa": [171, 171], "shear_modulus_bounds_GPa": [86.8, 94.0], "universal_anisotropy_index": 0.42, "bulk_over_shear_modulus": 1.89, "young_moduli_along_x_y_z_GPa": [297, 267, 278], "linear_compressibilities_along_x_y_z_per_TPa": [1.99, 1.88, 1.99], "longitudinal_sound_speed_km_per_s": 8.66, "transverse_sound_speed_km_per_s": 4.83, "mean_sound_speed_km_per_s": 5.37, "debye_temperature_K": 720, "minimum_lattice_thermal_conductivity_W_per_m_K": 2.1}, "ground_state": {"method": "r²SCAN", "program": "dft", "energy_above_hull_meV_per_atom": 34, "magnetic_order": "none"}, "run_times": {"this_property": ["r²SCAN relaxation in a fixed cell for the elastic constants, 7 runs (16 atoms, 120 k-points): from 10 s (2 steps) to 50 s (5 steps) on 16 vCPUs, summing to 2.5 min."]}}